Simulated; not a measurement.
{"formula": "Sc2O3", "space_group": "Ia-3", "property": "relaxed structure and ground state", "method": {"name": "r²SCAN", "program": "dft", "in_general": "The crystal is relaxed with density functional theory in a plane-wave PAW code, using r²SCAN, a meta-GGA functional, with spin. DFT starts from a learned potential's guess (PET-MAD or PET-OMat) where that lies near the starting structure, and from the starting structure too where the guess goes far. A few collinear magnetic orders are tried wherever a moment survives, and the relaxation keeps the starting symmetry unless such an order lowers it. All this is at 0 K, for perfectly ordered crystals, without zero-point energy, spin–orbit coupling, a Hubbard U or long-range dispersion forces."}, "values": {"volume_Å3_per_atom": 11.89, "density_g_per_cm3": 3.85, "formation_energy_eV_per_atom": -3.857, "cohesive_energy_eV_per_atom": 7.17, "band_gap_eV": 4.44, "least_direct_gap_eV": 4.44, "magnetic_order": "none"}, "structure": {"cell": {"a": 9.836}, "sites": [["Sc", "8a", 0, 0, 0], ["Sc", "24d", 0.2859, 0, 0.25], ["O", "48e", 0.0955, 0.1415, 0.6311]], "relaxed_in": "r²SCAN", "starting_structure": "a measured one from the Crystallography Open Database", "before_relaxation": {"space_group": "Ia-3", "cell": {"a": 9.835}, "sites": [["Sc", "8a", 0, 0, 0], ["Sc", "24d", 0.2849, 0, 0.25], ["O", "48e", 0.0954, 0.1412, 0.6313]]}}, "measured": ["Measured at an unlisted temperature: a = 9.835 Å (Crystal Growth & Design, 2010; COD 4501808). The relaxed volume is the same. In the measured cell, the relaxed fractional coordinates put every atom within 0.01 Å of its measured place."], "notes_on_the_results": {"notes": ["Relaxed Sc₂O₃: space group Ia-3, 40 atoms in the primitive cell, 11.89 Å³ per atom, 3.85 g/cm³", "Neighbours: Sc1 has 6 O at 2.12 Å [ScO₆ octahedron, angles 81 to 99°]. Sc2 has 6 O (2 at 2.08, 2 at 2.12 and 2 at 2.16 Å). O has 4 Sc (1 at 2.08, 2 at 2.12 and 1 at 2.16 Å). The shortest Sc–Sc distance is 3.24 Å.", "Formation energy: −3.857 eV per atom, from hcp Sc (space group P6_3/mmc, ferromagnetic in r²SCAN, unlike the real metal; the moments lower it by about 40 meV per atom) and O₂ molecules.", "Magnetism: no moments survive from a start with parallel spins.", "Band gap (r²SCAN): 4.44 eV, direct, at Γ."]}, "run_times": {"this_calculation": ["The learned potential PET-MAD, first guess at the structure, which DFT may not use (40 atoms): 12 s on 4 vCPUs (AMD EPYC).", "r²SCAN single point (40 atoms, 3×3×3 k-mesh, spin-polarised): 25 s on 4 vCPUs (AMD EPYC).", "r²SCAN single point (40 atoms, 5×5×5 k-mesh): 10 s on 16 vCPUs (AMD EPYC).", "r²SCAN relaxation (40 atoms, 3×3×3 k-mesh, 4 steps): 12 s on 16 vCPUs (AMD EPYC).", "r²SCAN single point with band energies (40 atoms, 3×3×3 k-mesh, bands at 25 k-points): 8 s on 16 vCPUs (AMD EPYC).", "r²SCAN single point with band energies (40 atoms, 3×3×3 k-mesh, bands at 2 k-points): 10 s on 4 vCPUs (AMD EPYC).", "Together these used 11 vCPU-minutes."]}}